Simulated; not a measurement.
{"formula": "Ti2PdC", "space_group": "P6_3/mmc", "property": "surface energy and work function", "of": {"face": "(1 0 -1 1)", "terminations": ["Ti, with C at 1.09 Å beneath it as cut", "Pd, with Ti at 0.45 Å and C at 1.07 Å beneath it as cut"]}, "method": {"name": "r²SCAN on a slab", "program": "dft", "known_error": "In our r²SCAN tests, work functions were 0.2 eV too low on average and up to 0.7 (37 faces of 16 crystals), and five elements' mean surface energies within 21% of measurement; compounds' are untested."}, "notes": ["The surface stress is rough: in our test on one face of a metal, it went from 0.8 to 1.9 N/m with the mesh and the thickness.", "The cut isn't flat, but goes round some atoms.", "The cut breaks 29.4 Ti–Ti (2.96 to 3.02 Å), 12.3 Ti–Pd (2.74 Å), 9.8 Pd–Pd (3.02 Å) and 9.8 Ti–C (2.11 Å) bonds per nm², for the two new faces together.", "The slab's two sides differ, so its energy and stress are their means, and any pair of numbers is in the order of the terminations.", "The slab is bare and stoichiometric. A learned potential (PET-OMat) chose its cut and starting positions, from which r²SCAN relaxed it, with its middle held. A reconstruction may have been missed, and no other thickness was tried."], "structure": {"cell": {"a": 3.018, "c": 13.258}, "sites": [["Ti", "4f", "1/3", "2/3", 0.5901], ["Pd", "2c", "1/3", "2/3", 0.25], ["C", "2a", 0, 0, 0]], "relaxed_in": "r²SCAN", "starting_structure": "a calculated one, made by putting other elements into a structure from the Materials Project or the Crystallography Open Database and relaxing it with the learned potential PET-OMat", "slab": {"atoms": 40, "thickness_A": 12.8, "surface_cell": {"a": 3.02, "b": 13.6, "gamma": 83.6}}}, "values": {"mean_surface_energy_J_per_m2": 2.06, "work_function_eV": [3.51, 4.19], "mean_tensile_surface_stress_averaged_over_directions_N_per_m": 1.1, "outer_atoms_move_out_from_slab_middle_A": [{"Ti": -0.26}, {"Pd": -0.3}]}, "ground_state": {"method": "r²SCAN", "program": "dft", "energy_above_hull_meV_per_atom": 46, "magnetic_order": "none"}, "run_times": {"this_property": ["The learned potential PET-OMat, first guess at the structure, which DFT may not use (8 atoms): 11 s on 4 vCPUs (AMD EPYC).", "The learned potential PET-OMat, screening and relaxations of candidate slabs, 3 runs (at most 112 atoms): from 65 s (1 face) to 4.0 min (13 faces) on 16 vCPUs (AMD EPYC), summing to 7.2 min.", "r²SCAN relaxation in a fixed cell (8 atoms, 144 k-points, cell with vacuum, 4 steps): 21 s on 4 vCPUs (Intel Xeon 6975P-C).", "r²SCAN relaxation in a fixed cell, 2 runs (36 k-points, cell with vacuum): 47 s (32 atoms, 4 steps) and 3.1 min (40 atoms, 5 steps) on 16 vCPUs (Intel Xeon).", "r²SCAN single point, 4 runs (8 atoms): from 13 s (324 k-points, cell with vacuum) to 2.9 min (1,872 k-points) on 4 vCPUs, summing to 5.5 min.", "r²SCAN single point, 2 runs (cell with vacuum): 62 s (32 atoms, 90 k-points) and 3.3 min (40 atoms, 72 k-points) on 16 vCPUs (Intel Xeon).", "Together these used 4.5 vCPU-hours.", "These runs were for 3 cuts of its faces together."]}}